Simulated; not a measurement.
{"formula": "BaNb2F11", "space_group": "Ibam", "property": "Bader charges", "method": {"name": "r²SCAN, with Bader's analysis of the density", "program": "our DFT code", "known_error": "In our tests on over 100 crystals, our DFT code's and VASP's mean charges of an element differed by 0.01 e in the median, and by about 0.3 e at most, in perchlorates, where our DFT code's match a calculation with all the electrons."}, "notes": ["A Bader charge is not an oxidation state: in a salt it's usually smaller, and in an alloy it also counts how the atoms share the space.", "Our own script averages the atoms' charges, and gives any maximum of the density on a bond between two like atoms of a non-metal or metalloid to those atoms.", "Electrons between the atoms, as in an electride, count as an atom's unless the density has a maximum there.", "The remaining notes are on the crystal's structure and ground state.", "Without a U, r²SCAN can turn an insulating oxide or halide with moments into a metal.", "r²SCAN can give a metal moments that are too large, or that the real one lacks, and can choose the wrong order."], "caution": "The crystal's structure or ground state is in some doubt; see the notes after the results.", "values": {"mean_charges_e": {"Ba": 1.8, "Nb": 2.98, "F": -0.71}, "mean_basin_volumes_Å3": {"Ba": 24.4, "Nb": 9.4, "F": 15.0}}, "structure": {"cell": {"a": 7.696, "b": 10.136, "c": 12.106}, "sites": [["Ba", "4a", 0, 0, 0.25], ["Nb", "8j", 0.1287, 0.3211, 0], ["F", "4d", 0.5, 0, 0], ["F", "8j", 0.1379, 0.7161, 0], ["F", "16k", 0.0948, 0.1978, 0.1205], ["F", "16k", 0.247, 0.0769, 0.3896]], "relaxed_in": "r²SCAN", "starting_structure": "a calculated one from the Alexandria database"}, "ground_state": {"method": "r²SCAN", "program": "our DFT code", "energy_above_hull_meV_per_atom": 51, "magnetic_order": "ferromagnetic", "kind_of_order_is_decided_in_this_method": false}, "notes_on_the_results": {"notes": ["The basins leave out 12% of the cell, where the density is under 0.001 electrons per bohr³.", "The remaining notes are on the crystal's structure and ground state.", "The magnetic order is undecided, since the lowest states are too close to rank with confidence."]}, "run_times": {"this_property": ["Our DFT code, r²SCAN single point with Bader charges (28 atoms, 240 k-points, spin-polarised): 65 s on 16 vCPUs (AMD EPYC)."]}}